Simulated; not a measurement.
{"formula": "MgIn2S4", "space_group": "Imma", "property": "the gap's shift by zero-point motion and by warming, and its slope", "method": {"name": "the gap with temperature, starting from the crystal as relaxed in r²SCAN", "program": "VASP 6.6.1; our DFT code; the learned potential PET-OMAD; the learned potential PET-MAD", "settings": {"functional": "r2SCAN"}, "run_in": "r²SCAN", "by_quantity": ["band gap: r²SCAN's gap plus its shift to 300 K, by r²SCAN's harmonic phonons, and in part a learned potential's expansion of a structure that it relaxed and DFT didn't", "slope of the gap with temperature, zero-point shift of the gap: r²SCAN's harmonic phonons, and in part a learned potential's expansion of a structure that it relaxed and DFT didn't"], "in_general": "Second-order perturbation theory (Allen, Heine and Cardona, non-adiabatic) shifts the ground state's band edges by PBEsol's or r²SCAN's harmonic phonons, corrected for long polar waves. Thermal expansion comes from a learned potential, which relaxes the crystal itself, and its effect from the ground state's method. Anharmonicity, spin–orbit coupling and excitons are omitted. PBE's zero-point shifts mostly lie within 25% of measured ones (Miglio and others, 2020), and slopes are usually too gentle. A run that names no functional takes r²SCAN where the tool allows that for the crystal, and otherwise PBEsol. In our tests on 15 crystals, r²SCAN's zero-point shifts were 40% over measured ones at the median. PBEsol's shifts are ABINIT's or Quantum ESPRESSO 7.5's, with our own pseudopotentials. r²SCAN's are VASP's, from displaced supercells. Our scripts join the sums and work out α, the expansion, supercells' force constants and, outside ABINIT, the longest waves.", "caveats": ["The real crystal is a cubic spinel that is mostly inverse, with Mg and In mixed on the octahedral sites. This is an ordered model of the wholly inverse one, in Imma, whose a and b axes lie at 45° to the cube's."]}, "values": {"zero-point_shift_of_the_gap_with_r²SCAN's_phonons_in_meV": -176, "shift_of_the_gap_at_300_K_from_the_static_crystal's_with_r²SCAN's_phonons_in_meV": -301, "change_of_the_gap_with_temperature_near_300_K_with_r²SCAN's_phonons_in_meV/K": -0.667, "change_of_the_gap_with_temperature_near_300_K_at_a_fixed_lattice_with_r²SCAN's_phonons_in_meV/K": -0.595, "zero-point_shift_of_the_gap_at_a_fixed_lattice_with_r²SCAN's_phonons_in_meV": -151, "shift_of_the_gap_at_300_K_at_a_fixed_lattice_with_r²SCAN's_phonons_in_meV": -268, "band_gap_at_300_K_with_r²SCAN's_phonons_in_eV": 1.21, "Fröhlich_coupling_α_of_the_more_strongly_coupled_carrier_with_r²SCAN's_phonons": 1.7}, "structure": {"cell": {"a": 7.662, "b": 7.579, "c": 10.729}, "sites": [["Mg", "4a", 0, 0, 0], ["In", "4c", 0.25, 0.25, 0.25], ["In", "4e", 0, 0.25, 0.6152], ["S", "8h", 0, 0.0121, 0.2417], ["S", "8i", 0.2283, 0.25, 0.0083]], "relaxed_in": "r²SCAN", "starting_structure": "a guess, made by putting its elements into the structure of NiFe2O4 from the Materials Project"}, "notes_on_the_results": {"notes": ["The gap with temperature, by the non-adiabatic theory of Allen, Heine and Cardona in VASP, with r²SCAN's electrons and harmonic phonons in the ground state's own cell. Between the ground state's band edges this calculation has a gap of 1.52 eV.", "At a fixed lattice, zero-point motion moves the valence edge (at a point near k = (0.42, 0, 0)) by +105 meV and the conduction edge (at Γ) by −46, and so the gap by −151. At 300 K these are +194, −74 and −268 meV.", "For comparison, the long-range field of polar phonons alone would bind a hole by 63 meV (α = 1.7, with ⟨√m⟩² = 1.1 electron masses), and an electron by 24 meV (α = 0.65, with ⟨√m⟩² = 0.16 electron masses). That is Fröhlich's αħω, with ε∞ = 6.2, ε₀ = 12.8 and a mean polar phonon of 37 meV. The Born charges and ε∞ are by perturbation theory in our DFT code, with r²SCAN.", "The phonons' mean energy is 25 meV. The atoms' root mean square displacements along one axis at 0 and 300 K are, in pm: Mg 6.1 and 11.1; S 5.2 and 9.4; In 4.0 and 10.0.", "The thermal expansion is by the quasi-harmonic approximation to first order, in the learned potential PET-OMAD, on a structure that the potential relaxed and DFT didn't. Put on the ground state's own cell, it changes the volume by +0.41% at 0 K and +0.52% at 300 K, by which temperature it has changed a by +0.53%, b by +0.02% and c by −0.03%. In r²SCAN that moves the gap by −25 and −33 meV, with a slope of −0.072 meV/K near 300 K. A second learned potential, PET-MAD, gives its own expansion, likewise of a structure that it relaxed, by which the gap in r²SCAN moves by −29 and −52 meV, with a slope of −0.133 meV/K. Such potentials' expansions are typically 10 to 20% off measurement, and they often err on which axis expands more.", "In all, the gap lies −176 meV from the static crystal's at 0 K, and −301 meV at 300 K. Near 300 K it changes by −0.667 meV/K: −0.595 by vibrations and −0.072 by expansion. With r²SCAN's static gap of 1.52 eV, that leaves 1.21 eV at 300 K.", "The phonons were calculated in one supercell, of 56 atoms and with one wave vector for its electrons, and interpolated to a mesh of 10×10×10, with a correction for longer polar waves. Halving that mesh moves the shifts at 0 and 300 K by 31 and 21 meV, and the slope by 0.06 meV/K. Another valley lies close to the valence edge, and may shift differently. The sum's broadening, of 20 meV, makes the polar phonons' part of the slope a tenth or two too steep."], "on_the_method": {"caveats": ["A second learned potential, PET-MAD, gives its own expansion, likewise of a structure that it relaxed, by which the gap in r²SCAN moves by −29 and −52 meV, with a slope of −0.133 meV/K. Such potentials' expansions are typically 10 to 20% off measurement, and they often err on which axis expands more."]}}, "run_times": {"this_calculation": ["Our DFT code, r²SCAN single point, 8 runs (14 atoms): from 8 s (48 k-points) to 9 s (5×5×5 k-mesh) on 4 vCPUs (AMD EPYC), summing to 68 s.", "Our DFT code, r²SCAN DFPT permittivity and Born charges with their ground state (14 atoms, 48 k-points, further k-points of its own for the field's response): 48 s on 16 vCPUs (AMD EPYC).", "The learned potential PET-OMAD, relaxation, and quasi-harmonic phonons in supercells (14-atom unit cell): 2.5 min on 4 vCPUs (AMD EPYC).", "Our DFT code, r²SCAN single point with band energies, 11 runs (14 atoms, 3×3×3 k-mesh): from 5 s (bands at 1 k-point) to 9 s (bands at 49 k-points) on 4 vCPUs (AMD EPYC), summing to 87 s.", "The learned potential PET-MAD, relaxation, and quasi-harmonic phonons in supercells (14-atom unit cell): 3.0 min on 4 vCPUs (AMD EPYC)."]}}